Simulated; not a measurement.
{"formula": "Zr2RuB6", "space_group": "Pbam", "property": "electric field gradients and quadrupole couplings", "method": {"name": "r²SCAN", "program": "dft", "known_error": "In our tests on 74 crystals, 83 quadrupole couplings of various elements lay typically 10% from the measured ones, and within 25% four times in five, though small ones can be far off."}, "notes": ["The gradients are for atoms at rest. Vzz is the tensor's principal value of largest size. A coupling is the size of eQVzz/h, for the isotope's tabulated quadrupole moment Q (Stone, IAEA, INDC(NDS)-0833, 2021). A site's number counts its element's sites in the structure's order."], "caution": "Some of these results are doubtful; see the notes after them.", "values": {"sites": {"Zr1": {"Vzz_1e21_V_per_m2": 3.96, "asymmetry": 0.33, "isotope": "91Zr", "quadrupole_coupling_size_MHz": 16.9, "highest_NQR_line_MHz": 4.96}, "Zr2": {"Vzz_1e21_V_per_m2": -3.07, "asymmetry": 0.55, "isotope": "91Zr", "quadrupole_coupling_size_MHz": 13.1, "highest_NQR_line_MHz": 3.72}, "Ru": {"Vzz_1e21_V_per_m2": -2.86, "asymmetry": 0.09, "isotope": "101Ru", "quadrupole_coupling_size_MHz": 31.8, "highest_NQR_line_MHz": 9.53}, "B1": {"Vzz_1e21_V_per_m2": -0.42, "asymmetry": 0.69, "Vzz_axis": "at 19° to its shortest bond (to B)", "isotope": "11B", "quadrupole_coupling_size_MHz": 0.409, "highest_NQR_line_MHz": 0.22}, "B2": {"Vzz_1e21_V_per_m2": -0.74, "asymmetry": 0.86, "Vzz_axis": "towards a neighbouring B", "isotope": "11B", "quadrupole_coupling_size_MHz": 0.723, "highest_NQR_line_MHz": 0.403}, "B3": {"Vzz_1e21_V_per_m2": 0.72, "asymmetry": 0.86, "Vzz_axis": "at 64° to its shortest bond (to B)", "isotope": "11B", "quadrupole_coupling_size_MHz": 0.706, "highest_NQR_line_MHz": 0.394}, "B4": {"Vzz_1e21_V_per_m2": 0.69, "asymmetry": 0.88, "Vzz_axis": "along c", "isotope": "11B", "quadrupole_coupling_size_MHz": 0.68, "highest_NQR_line_MHz": 0.382}, "B5": {"Vzz_1e21_V_per_m2": -0.65, "asymmetry": 0.49, "Vzz_axis": "at 18° to its shortest bond (to B)", "isotope": "11B", "quadrupole_coupling_size_MHz": 0.637, "highest_NQR_line_MHz": 0.331}, "B6": {"Vzz_1e21_V_per_m2": -0.39, "asymmetry": 0.96, "Vzz_axis": "at 29° to its shortest bond (to B)", "isotope": "11B", "quadrupole_coupling_size_MHz": 0.383, "highest_NQR_line_MHz": 0.219}}}, "structure": {"cell": {"a": 8.98, "b": 11.247, "c": 3.47}, "sites": [["Zr", "4g", 0.0557, 0.128, 0], ["Zr", "4g", 0.1767, 0.4129, 0], ["Ru", "4g", 0.1421, 0.6793, 0], ["B", "4h", 0.0203, 0.2886, 0.5], ["B", "4h", 0.0523, 0.5642, 0.5], ["B", "4h", 0.1071, 0.9709, 0.5], ["B", "4h", 0.1328, 0.8172, 0.5], ["B", "4h", 0.2031, 0.2379, 0.5], ["B", "4h", 0.2491, 0.0783, 0.5]], "relaxed_in": "r²SCAN", "starting_structure": "a calculated one from the Open Quantum Materials Database"}, "ground_state": {"method": "r²SCAN", "program": "dft", "energy_above_hull_meV_per_atom": 12, "magnetic_order": "none"}, "notes_on_the_results": {"notes": ["By Löwdin's projections, B2's p orbital along the axis of Vzz holds 0.89 electrons, and the two across it 0.85 each on average; B3's p orbital along the axis of Vzz holds 0.80 electrons, and the two across it 0.92 each on average; B4's p orbital along the axis of Vzz holds 0.86 electrons, and the two across it 0.87 each on average. These counts move charge from anions to cations, so they compare only between sites with like neighbours, and to about 0.03 electron. In our tests an imbalance of under 0.2 electron followed the gradient poorly.", "At Zr1, Zr2 and Ru, a coarser mesh of k-points may change the gradient by up to a quarter, or by 0.04 × 10²¹ V/m² where it is small.", "Where the asymmetry is near 1, Vzz's sign and axis say little."]}, "run_times": {"this_property": ["r²SCAN single point with electric field gradients, 2 runs (36 atoms): 11 s (162 k-points) and 28 s (320 k-points) on 16 vCPUs.", "r²SCAN single point (36 atoms, 240 k-points): 23 s on 16 vCPUs (AMD EPYC).", "Together these used 17 vCPU-minutes."]}}